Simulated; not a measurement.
{"step": "SiH2Cl2* → SiH2Cl* + Cl*", "face": "Rh(100)", "about": "Part of a network of reactions for the thermal atomic layer deposition of Rh on itself. The slab was cut from the crystal at rev-vdW-DF2's lattice (a = 3.811 Å), and is 7.6 Å thick, with its lowest 60% of atoms held. In rev-vdW-DF2 its surface energy is 14% above that of the lowest face that was tried, (111). In rev-vdW-DF2's tests of this slab with Cl, CO and an adatom, a finer k-mesh than the energies' moved an energy of adsorption by up to 0.01 eV (0.6%), a wider cell (where the site was the same) by 0.007 eV (0.4%), and more held layers by 0.02 eV (1.1%), where the percentages are of those energies' mean size.", "method": "Plane-wave PAW DFT in our DFT code. rev-vdW-DF2 made the structures and vibrations, from starts that learned potentials proposed, and r²SCAN+rVV10, optB88-vdW and RPBE are single points on those structures. optB88-vdW is close kin to rev-vdW-DF2, so their agreement shows little, and RPBE has no dispersion, so it binds large fragments too weakly. A star marks what is adsorbed. Each fragment is alone in its cell on a clean face, where a film that grows is crowded and rough. Energies are electronic, with no zero-point energy unless they say so. The slab is Rh80, with its lowest 48 atoms held, in a cell of 1.16 nm² by 27.5 Å, with a dipole correction. Its k-mesh is 2×2 shifted for structures and 3×3 for energies, which are extrapolated from a Gaussian smearing of 0.2 eV. Each energy had a search for lower electronic states. rev-vdW-DF2's also tested for a magnet, and the other methods have spin only where it found one. Wavenumbers are with the slab held still, so by the reduced mass the stretch of a bond to one of its atoms is too low, by up to about half where that atom is much the lighter. Reactants and products are each at their lowest found, and apart, from runs that aren't among those timed here. For a metal complex that any cycle doses, a whole silane, H2, O2, O3 and N2O, that is only among the forms in which it lands from the gas. Free molecules and solids were relaxed in rev-vdW-DF2 too, in cells and meshes of their own, and each method has one cutoff for them and the slab. Atoms count as bonded within 1.22 times the sum of their covalent radii plus 0.1 Å, and hollows of different stacking aren't told apart.", "search": "The learned potential PET-MAD began 18 scans and 40 guesses with the bonds half made, and refined the lowest, which it also tried at 24 other places. Another learned potential climbed from 32 copies of the lowest tops. A second search began from a low pose of SiH2Cl2* that DFT had relaxed, and DFT also tried pulling that apart. DFT tried 2 of the lowest paths, and a lower one may exist. Moves between sites and conformers are taken to be faster than the step. One calculator jumped between all these structures, which is the likely cause of any warning on its trajectory's energy.", "known_errors": ["Against 15 barriers of small molecules on Ru, Rh, Ir and NiAl, derived from measurements (three are those of functionals that match molecular beams, one of them RPBE), the mean absolute error was 0.41 eV (46% of the mean size) in rev-vdW-DF2, 0.50 (55%) in r²SCAN+rVV10, 0.35 (39%) in optB88-vdW and 0.16 (18%) in RPBE. On average rev-vdW-DF2 put the 7 from the gas 0.56 eV (77%) too low, the 5 splittings on the surface 0.29 eV (31%) too low and the 3 recombinations 0.28 eV (22%) too high. In rev-vdW-DF2, 29 differences between them of over 0.2 eV (0.87 on average) were 58% off, and 86% had the right sign. So rev-vdW-DF2 missed our pass mark (0.2 eV and 25%, with differences under 50% off and 85% right in sign). RPBE met it. Trends between faces are barely tested. No measured case had a halogen, a precursor or a large ligand, or was on Mo or a silicide.", "A random 162 steps were searched again on PET-MAD alone, about three times as hard and from another seed. In rev-vdW-DF2 its top was over 0.1 eV lower (about 14% of a typical barrier) in 24, and that much higher in 11. Only 10 of the lower ones were converged saddles that lead to the products, and those were at most 0.5 eV lower.", "As a test of the program alone, VASP made r²SCAN+rVV10 single points on the same structures for 1099 steps of smaller fragments without spin. Its barriers differed from our DFT code's by a mean 0.004 eV (0.6% of their mean size), and by at most 0.03."], "outcome": "In DFT a rough band between a minimum of the reactants and one of the products showed no saddle above both, so the top is the highest minimum on it.", "top_above_the_reactants_eV": {"rev-vdW-DF2": 0.0, "r²SCAN+rVV10": 0.0, "optB88-vdW": 0.0, "RPBE": 0.0, "range": "0.00 eV, of values near zero (0.00 eV without RPBE)"}, "top_above_the_free_molecule_eV": {"rev-vdW-DF2": -0.65, "r²SCAN+rVV10": -0.87, "optB88-vdW": -0.7, "RPBE": 0.39, "range": "1.26 eV, 193% of their mean size (0.22 eV without RPBE)", "signs": "differ, but only by RPBE's"}, "rates": {"about": "By transition-state theory, at kT/h over the highest in free energy of the top and the two sides, with no tunnelling, diffusion or count of equivalent paths. Where two fragments meet, a constant is per site, and is to be multiplied by both coverages. The adsorbate's atoms vibrate harmonically on a rigid slab, with imaginary modes and those under 50 cm⁻¹ raised to that, which understates the entropy of what is loosely bound.", "°C": [200, 300, 400], "forward": "In every method its free energy only falls, so it's at the theory's ceiling of kT/h, about 1e13 per s.", "from_the_gas": {"about": "Of an ideal gas that is trapped at every collision, and then either leaves or takes this step, on 15 sites a nm².", "collisions_per_site_and_s_at_10_Pa": [8000.0, 7300.0, 6700.0], "log10_chance_per_collision": {"rev-vdW-DF2": [0.0, 0.0, 0.0], "r²SCAN+rVV10": [0.0, 0.0, 0.0], "optB88-vdW": [0.0, 0.0, 0.0], "RPBE": [-7.5, -6.6, -5.8], "range": [7.5, 6.6, 5.8], "range_without_RPBE": [0.0, 0.0, 0.0]}}}, "in_rev-vdW-DF2": {"apart": {"SiH2Cl2*": "Cl to 1 Rh (×2)", "Cl*": "Cl to 4 Rh"}, "along_the_path": {"before": {"eV_against_the_top_on_the_structures_mesh": 0.0, "parting_Cl1–Si2_Å": 2.08, "bonded": "Cl to 1 Rh (×2)"}, "top": {"eV_against_the_top_on_the_structures_mesh": 0.0, "parting_Cl1–Si2_Å": 2.08, "bonded": "Cl to 1 Rh (×2)"}, "after": {"eV_against_the_top_on_the_structures_mesh": -3.97, "parting_Cl1–Si2_Å": 3.93, "bonded": "Cl to 4 Rh (×2); Si to 4 Rh; H to 2 Rh"}}, "at_the_top": {"bonds_to_the_slab_Å": {"Cl1–Rh(s)": [2.6], "Cl5–Rh(s)": [2.6]}, "own_bonds_Å": {"Cl1–Si2": 2.08, "Si2–H3": 1.49, "Si2–H4": 1.49, "Si2–Cl5": 2.08}, "bader_charge_e": 0.04, "bader_charges_e": {"Cl1": -0.7, "Si2": 2.68, "H3": -0.62, "H4": -0.62, "Cl5": -0.7}, "work_function_eV": {"clean": 5.37, "with_it": 4.56}, "d_band_centre_of_the_bonded_atoms_when_clean_eV": -1.69, "largest_move_of_a_slab_atom_Å": 0.07, "wavenumbers_cm-1": "14 31 39 69 89 102 172 464 501 523 628 771 832 2092 2193", "structure_Å": "Cl1 0.00 0.00 2.65; Si2 -1.11 1.68 3.17; H3 -1.22 1.68 4.65; H4 -2.39 1.68 2.40; Cl5 0.00 3.36 2.65; Rh(s) 0.02 0.31 0.07; Rh(s) 0.02 3.05 0.07"}}, "notes": ["SiH2Cl* has no energy, as it relaxed to SiCl* + 2 H*.", "SiH2Cl2* is taken as it lands from the gas, with no full bond from its Si to the slab. A form with one may be much lower, and may be the one in which it lands on another face.", "Past the top further bonds part, to give SiH* + 2 Cl* + H*, so the path doesn't end at the equation's products, and any backward rate follows only from detailed balance.", "In RPBE the reactant lies above the free molecule at this structure, so that method's rates here mean little."], "doubts": ["Some of these results are doubtful; see the notes after them."], "notes_on_the_results": {"doubts": ["On PET-MAD the molecule broke as it landed in 101 of 112 tries, so it probably also has a faster way to split than this one."]}, "run_times": ["a search for a fragment's poses with the learned potential PET-MAD (85 atoms): 844 s on 16 vCPUs (AMD EPYC).", "a search for a step's saddles with the learned potential PET-MAD, 2 runs (85 atoms): 2,486 to 3,067 s each on 16 vCPUs (Intel Xeon).", "rev-vdW-DF2 search for a saddle and its ends in our DFT code, with the learned potential PET-MAD choosing the steps, 3 runs (85 atoms): 118 to 5,004 s each on 16 vCPUs (AMD EPYC, Intel Xeon).", "rev-vdW-DF2 relaxation of a slab in our DFT code (80 atoms): 67 s on 16 vCPUs (Intel Xeon).", "rev-vdW-DF2 single point on a slab in our DFT code, with a search for lower electronic states, 3 runs (80 to 85 atoms): 27 to 743 s each on 16 vCPUs (AMD EPYC).", "r²SCAN+rVV10 single point on a slab in our DFT code, with a search for lower electronic states, 2 runs (80 to 85 atoms): 194 to 195 s each on 16 vCPUs (AMD EPYC).", "optB88-vdW single point on a slab in our DFT code, with a search for lower electronic states, 2 runs (80 to 85 atoms): 53 to 89 s each on 16 vCPUs (AMD EPYC, Intel Xeon).", "RPBE single point on a slab in our DFT code, with a search for lower electronic states, 2 runs (80 to 85 atoms): 59 to 115 s each on 16 vCPUs (AMD EPYC, Intel Xeon).", "searches for saddles and their ends with a learned potential, and not DFT (85 atoms): 46 s on one shared H100.", "rev-vdW-DF2 relaxation of a held top in our DFT code, with the learned potential PET-MAD choosing the steps (85 atoms): 122 s on 16 vCPUs (AMD EPYC).", "rev-vdW-DF2 force constants of an adsorbate by finite differences in our DFT code (85 atoms): 781 s on 16 vCPUs (AMD EPYC)."]}